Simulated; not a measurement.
{"formula": "Sc5As2Se2", "space_group": "Cmce", "property": "relaxed structure and formation energy", "method": {"name": "r²SCAN", "program": "dft", "known_error": "On compounds other than oxides and halides in our tests, it missed measured formation enthalpies by 0.06 eV per atom and volumes by 1.6% on average. Its competing phases and elements may have used any of our builds. Put on one zero, their energies agreed within 0.13 meV per atom in nine of ten, but about one magnetic run in fifty ended in another state."}, "notes": ["A learned potential took the relaxation's first steps, and DFT finished it. No distortion of lower symmetry was looked for, except any that an order of spins or orbitals brings, so the crystal may be unstable against one.", "The hull is built from a list of measured and predicted phases of these elements, in the same method. Most of those were relaxed by a learned potential and then loosely by DFT, which in a few left the potential's cell as it was.", "In our tests the cohesive energies of 22 transition metals missed by 0.4 eV per atom on average, and a compound carries its elements' errors in proportion.", "The states at the Fermi level are averaged over about 0.1 eV.", "A label such as Sc1 counts that element's sites, in the structure's order.", "The formation energy is relative to hcp Sc (ferromagnetic in r²SCAN, unlike the real metal; the moments lower that metal by about 40 meV per Sc atom), black As (not its usual form) and trigonal Se.", "Our list of phases has no other structure of this formula, so none was compared."], "caution": "Some of these results are doubtful; see the notes after them.", "values": {"formation_energy_eV_per_atom": -1.439, "energy_above_hull_meV_per_atom": 132, "cohesive_energy_eV_per_atom": 4.88, "band_gap_eV": 0.0, "states_at_fermi_level_per_eV_per_atom": 0.59, "unenhanced_sommerfeld_coefficient_mJ_per_K2_per_mol_of_atoms": 1.38, "density_g_per_cm3": 5.0, "volume_Å3_per_atom": 19.67, "magnetic_order": "antiferromagnetic", "kind_of_order_is_decided_in_this_method": true, "net_moment_μB_per_formula_unit": 0.0, "dimensions_of_bonding": 3, "is_polar": false, "nearest_neighbours_Å": {"Sc–As": 2.7, "Sc–Se": 2.71}, "neighbours": {"Sc1": "2 Se at 2.71 Å, 4 As (2 at 2.75 and 2 at 2.78 Å) and 8 Sc (4 at 3.27 and 4 at 3.28 Å) [ScSe₂As₄ octahedron]", "Sc2": "3 As (1 at 2.70, 1 at 2.82 and 1 at 2.83 Å), 3 Se (1 at 2.76, 1 at 2.88 and 1 at 2.89 Å) and 5 Sc at 3.17 to 3.58 Å", "As": "8 Sc at 2.70 to 2.83 Å and 1 As at 3.01 Å", "Se": "7 Sc at 2.71 to 2.89 Å"}, "lowest_mixture_of_other_formulas": [{"formula": "Sc2AsSe", "space_group": "P6_3/mmc", "share_of_atoms": 0.889, "formation_energy_eV_per_atom": -1.767, "structure_is_from": "Alexandria"}, {"formula": "Sc", "share_of_atoms": 0.111}], "energy_above_that_mixture_meV_per_atom": 132}, "structure": {"cell": {"a": 13.522, "b": 7.227, "c": 7.246}, "sites": [["Sc", "4a", 0, 0, 0], ["Sc", "16g", 0.1325, 0.1553, 0.3452], ["As", "8f", 0, 0.1481, 0.6461], ["Se", "8d", 0.2002, 0, 0]], "relaxed_in": "r²SCAN", "before_relaxation": {"source": "a calculated one from the Alexandria database", "space_group": "Cmce", "cell": {"a": 13.614, "b": 7.213, "c": 7.224}, "sites": [["Sc", "4a", 0, 0, 0], ["Sc", "16g", 0.1342, 0.1574, 0.3437], ["As", "8f", 0, 0.1465, 0.6444], ["Se", "8d", 0.1995, 0, 0]]}}, "notes_on_the_results": {"notes": ["Through its 4 As and 2 Se, Sc1 shares faces with 8 Sc, and corners with 16 Sc (Sc–As/Se–Sc 135 to 145°). Through its 3 As and 3 Se, Sc2 shares faces with 4 Sc, edges with 7 Sc, and corners with 13 Sc (Sc–Se/As–Sc 117 to 145°).", "DFT often gives a metal weak moments that the real one lacks, so this one's may not be real."]}, "run_times": {"relaxation_and_ground_state": ["The learned potential PET-MAD, first guess at the structure, which DFT may not use (18 atoms): 12 s on 4 vCPUs (Intel Xeon).", "r²SCAN single point, 2 runs (18 atoms): 16 s (96 k-points, light settings) and 28 s (36 k-points, spin-polarised) on 4 vCPUs (AMD EPYC).", "r²SCAN single point, 13 runs (spin-polarised): from 13 s (18 atoms, 90 k-points, light settings) to 3.9 min (36 atoms, 72 k-points, light settings) on 16 vCPUs (AMD EPYC), summing to 11 min.", "r²SCAN relaxation, 2 runs (spin-polarised, 5 steps): 33 s (18 atoms, 5×5×5 k-mesh) and 75 s (36 atoms, 75 k-points) on 16 vCPUs (AMD EPYC).", "r²SCAN single point with band energies (36 atoms, 150 k-points, bands at 94 k-points, spin-polarised): 2.3 min on 16 vCPUs (AMD EPYC).", "Together these used 4.1 vCPU-hours."]}}